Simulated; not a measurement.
{"material": "amorphous Si₁O₀.₄₄N₁.₀₄ on SiGe₃", "family": "amorphous insulators on silicon, germanium and other cubic channels", "design": {"channel": "SiGe3", "host": "Si", "guest": null, "share": 0.5, "nitrogen": 0.7}, "what": "one periodic stack of amorphous Si₁O₀.₄₄N₁.₀₄ and SiGe₃(001), with two interfaces", "formula": "Ge64N74O31Si87", "method": "A stack is periodic, with two abrupt interfaces on SiGe₃(001), and has no native oxide, interlayer, hydrogen or fixed charge. The insulator has just enough extra anions to take the electrons of the faces' cut bonds. The channel is an unstrained, ordered cell of eight atoms, and not a random alloy. The insulator was melted and quenched between the faces by the learned potential PET-MAD, with every mass set to 25 u, under restraints that keep the channel whole, its back bonds free of anions, the anions apart and the film unpolarised. Then r²SCAN relaxed it for up to about eight steps at one k-point, with the channel's inner planes held, and lined up the two sides by the potentials at their atoms. The insulator's edges are medians over 5 cells of the glass alone, which PET-MAD quenched and r²SCAN relaxed. They are from PBE0 with 1/ε∞ of exact exchange, in one snapshot of PET-MAD's zero-point and 300 K vibrations. The channel's edges are HSE06's at r²SCAN's lattice, with the valence edge raised as spin–orbit coupling raises r²SCAN's. The code is our DFT code, but for the channel's lattice and spin–orbit shift and the glass's ε∞, which are VASP's.", "check_against_measurements": {"summary": "This method failed its check, against internal photoemission from one group on 12 channels and photoemission from seven groups on silicon. Between channels, a change in the insulator's conduction edge over the channel's valence edge was 0.68 eV off (root mean square), where 0.5 was allowed and predicting no change gives 0.70. A change of insulator was 0.69 eV off for electrons, against 0.64, and 0.87 for holes, against 0.92. Without silica, both were about twice as far off as predicting no change. Against internal photoemission, the conduction edges of insulators other than silica lay 0.5 eV too low on silicon, on average, and 0.5 eV too high on germanium. Barriers for holes were 0.7 eV too high on average, and Al₂O₃'s and HfO₂'s on silicon 0.9 to 2.3 eV too high. Nine of the alloy channels weren't compared, SiGe among them. The channel's gap, which the barrier for electrons subtracts, is unchecked, as are the density, the permittivity and the bonds.", "properties": {}}, "caveats": ["The potential feels no long-range field, and it sets where the ions near the interface end up, and so the interface's dipole. Melting eight pairs again in r²SCAN moved their mean barriers by up to 0.7 eV, and the standard errors leave that out.", "A stack has a gap if r²SCAN gives it over 0.3 eV at its one k-point. The others are averaged in, and the mean is unsound if they are the majority.", "By our own rule, a cell is partly crystallised if its cations' strongest Bragg peak is over half a perfect crystal's. Glassy ones have 0.15 to 0.4 of it, and some lie between.", "The hybrid's gaps of these glasses can miss those of real films by about 2 eV either way. Silica's is 9.9 eV against a measured 8.9 (Afanas'ev and Stesmans, 2000)."], "this_stack": {"electron_barrier_ev": null, "hole_barrier_ev": null, "r2scan_gap_at_one_k_point_ev": 0.26}, "mean_of_all_stacks": {"electron_barrier_ev": null, "hole_barrier_ev": null, "percent_with_a_gap": 10.0}, "partly_crystallised": false, "strongest_bragg_peak_of_the_cations": 0.153, "mean_atom_of_the_channel_faces": {"bonds_to_insulator_anions": 1.875, "bonds_to_insulator_cations": 0.188, "bonds_along_the_face": 0.0, "share_with_under_four_bonds": 0.188}, "largest_force_left_ev_angstrom": 0.127, "quench_ps": 13.8, "structure_from_learned_potential": {"lattice_angstrom": [[11.229, 0.0, 0.0], [0.0, 11.229, 0.0], [0.0, 0.0, 32.393]], "sites_fractional": [["Ge", 0.0615, 0.0369, 0.4384], ["Ge", 0.255, 0.2604, 0.4236], ["Ge", 0.9777, 0.4736, 0.4289], ["Ge", 0.2914, 0.7782, 0.4364], ["Ge", 0.5063, 0.9902, 0.4353], ["Ge", 0.7025, 0.1894, 0.4279], ["Ge", 0.483, 0.4826, 0.4256], ["Ge", 0.6936, 0.7035, 0.4394], ["Ge", 0.3798, 0.1159, 0.3891], ["Ge", 0.3699, 0.6256, 0.3872], ["Ge", 0.8825, 0.1079, 0.3949], ["Ge", 0.8548, 0.6195, 0.3931], ["Si", 0.1203, 0.3757, 0.3843], ["Si", 0.1428, 0.8829, 0.3934], ["Si", 0.6219, 0.36, 0.3889], ["Si", 0.6271, 0.866, 0.3922], ["Si", 0.2514, 0.998, 0.3465], ["Si", 0.2453, 0.5012, 0.3456], ["Si", 0.7511, 0.9918, 0.3497], ["Si", 0.7445, 0.492, 0.3475], ["Ge", 0.9927, 0.2449, 0.347], ["Ge", 0.9997, 0.7519, 0.3523], ["Ge", 0.4983, 0.2452, 0.3454], ["Ge", 0.5014, 0.751, 0.3467], ["Ge", 0.1264, 0.1236, 0.3033], ["Ge", 0.3736, 0.3764, 0.3033], ["Ge", 0.1264, 0.6236, 0.3033], ["Ge", 0.3736, 0.8764, 0.3033], ["Ge", 0.6264, 0.1236, 0.3033], ["Ge", 0.8736, 0.3764, 0.3033], ["Ge", 0.6264, 0.6236, 0.3033], ["Ge", 0.8736, 0.8764, 0.3033], ["Ge", 0.0014, 0.9986, 0.259], ["Ge", 0.2486, 0.2514, 0.259], ["Ge", 0.0014, 0.4986, 0.259], ["Ge", 0.2486, 0.7514, 0.259], ["Ge", 0.5014, 0.9986, 0.259], ["Ge", 0.7486, 0.2514, 0.259], ["Ge", 0.5014, 0.4986, 0.259], ["Ge", 0.7486, 0.7514, 0.259], ["Ge", 0.3736, 0.1236, 0.2157], ["Ge", 0.3736, 0.6236, 0.2157], ["Ge", 0.8736, 0.1236, 0.2157], ["Ge", 0.8736, 0.6236, 0.2157], ["Si", 0.1264, 0.3764, 0.2157], ["Si", 0.1264, 0.8764, 0.2157], ["Si", 0.6264, 0.3764, 0.2157], ["Si", 0.6264, 0.8764, 0.2157], ["Si", 0.2486, 0.9986, 0.1733], ["Si", 0.2486, 0.4986, 0.1733], ["Si", 0.7486, 0.9986, 0.1733], ["Si", 0.7486, 0.4986, 0.1733], ["Ge", 0.0014, 0.2514, 0.1733], ["Ge", 0.0014, 0.7514, 0.1733], ["Ge", 0.5014, 0.2514, 0.1733], ["Ge", 0.5014, 0.7514, 0.1733], ["Ge", 0.1264, 0.1236, 0.13], ["Ge", 0.3736, 0.3764, 0.13], ["Ge", 0.1264, 0.6236, 0.13], ["Ge", 0.3736, 0.8764, 0.13], ["Ge", 0.6264, 0.1236, 0.13], ["Ge", 0.8736, 0.3764, 0.13], ["Ge", 0.6264, 0.6236, 0.13], ["Ge", 0.8736, 0.8764, 0.13], ["Ge", 0.9932, 0.0082, 0.0836], ["Ge", 0.2445, 0.2544, 0.083], ["Ge", 0.0093, 0.4995, 0.0838], ["Ge", 0.248, 0.7482, 0.0868], ["Ge", 0.5102, 0.9927, 0.0868], ["Ge", 0.7579, 0.2444, 0.0882], ["Ge", 0.5053, 0.4967, 0.0894], ["Ge", 0.747, 0.7596, 0.0841], ["Ge", 0.3749, 0.1114, 0.0465], ["Ge", 0.3788, 0.6159, 0.047], ["Ge", 0.8598, 0.1267, 0.0368], ["Ge", 0.8695, 0.6256, 0.0438], ["Si", 0.1399, 0.3916, 0.0346], ["Si", 0.1229, 0.8782, 0.0446], ["Si", 0.6335, 0.3725, 0.0505], ["Si", 0.6428, 0.8973, 0.0373], ["Si", 0.267, 0.9749, 0.0057], ["Si", 0.3348, 0.4528, 0.9994], ["Si", 0.7213, 0.0128, 0.9756], ["Si", 0.7486, 0.489, 0.0063], ["Ge", 0.9671, 0.2991, 0.0], ["Ge", 0.0103, 0.7407, 0.0044], ["Ge", 0.5252, 0.2276, 0.0112], ["Ge", 0.4861, 0.7766, 0.011], ["N", 0.3877, 0.0957, 0.828], ["O", 0.7687, 0.9518, 0.6298], ["N", 0.1951, 0.1866, 0.6236], ["Si", 0.3364, 0.167, 0.6438], ["O", 0.4113, 0.9937, 0.5354], ["N", 0.2901, 0.7204, 0.9163], ["N", 0.0437, 0.6938, 0.9532], ["N", 0.8862, 0.4512, 0.7507], ["Si", 0.924, 0.1203, 0.934], ["Si", 0.8262, 0.3495, 0.4952], ["N", 0.6125, 0.4662, 0.7045], ["Si", 0.2429, 0.1521, 0.8387], ["Si", 0.0484, 0.9851, 0.8728], ["N", 0.6613, 0.3569, 0.9105], ["N", 0.2618, 0.9845, 0.7616], ["Si", 0.0668, 0.4743, 0.5171], ["N", 0.6802, 0.9427, 0.9262], ["N", 0.4674, 0.161, 0.7499], ["Si", 0.0892, 0.2384, 0.9052], ["Si", 0.0186, 0.5081, 0.7662], ["O", 0.8321, 0.7528, 0.9192], ["Si", 0.1733, 0.1056, 0.5767], ["N", 0.8717, 0.5172, 0.8974], ["N", 0.9701, 0.2059, 0.7559], ["Si", 0.9772, 0.9956, 0.6667], ["N", 0.3503, 0.5398, 0.5192], ["Si", 0.4401, 0.8633, 0.5147], ["Si", 0.0587, 0.2301, 0.6393], ["O", 0.9818, 0.1081, 0.6342], ["Si", 0.2616, 0.4161, 0.7811], ["O", 0.7215, 0.4453, 0.4977], ["Si", 0.4363, 0.7781, 0.737], ["N", 0.8747, 0.9865, 0.9545], ["Si", 0.7593, 0.423, 0.7202], ["O", 0.4351, 0.93, 0.9104], ["Si", 0.8656, 0.3115, 0.7755], ["N", 0.4381, 0.3383, 0.5251], ["N", 0.5954, 0.4309, 0.6597], ["O", 0.0163, 0.9555, 0.4826], ["O", 0.4949, 0.6457, 0.744], ["O", 0.121, 0.8993, 0.9071], ["N", 0.7983, 0.9717, 0.5191], ["N", 0.5205, 0.7426, 0.8391], ["Si", 0.404, 0.0379, 0.7769], ["N", 0.3584, 0.8686, 0.9866], ["Si", 0.5875, 0.8521, 0.8167], ["O", 0.8873, 0.3478, 0.4499], ["Si", 0.5646, 0.4172, 0.8744], ["O", 0.4016, 0.5239, 0.6781], ["N", 0.6264, 0.488, 0.834], ["N", 0.9775, 0.9524, 0.78], ["N", 0.6778, 0.543, 0.962], ["N", 0.8434, 0.3996, 0.9772], ["O", 0.5879, 0.9645, 0.8481], ["N", 0.4088, 0.409, 0.5971], ["Si", 0.4976, 0.1896, 0.8463], ["O", 0.4002, 0.3241, 0.9954], ["N", 0.1253, 0.4033, 0.7575], ["Si", 0.8578, 0.8629, 0.6022], ["N", 0.6291, 0.1494, 0.9719], ["O", 0.2159, 0.706, 0.4782], ["O", 0.082, 0.63, 0.7481], ["Si", 0.2973, 0.3482, 0.8689], ["Si", 0.4425, 0.412, 0.6482], ["Si", 0.4558, 0.9495, 0.6621], ["Si", 0.2584, 0.6588, 0.5231], ["N", 0.7248, 0.3038, 0.7527], ["N", 0.0505, 0.1223, 0.5413], ["N", 0.3357, 0.0417, 0.6764], ["O", 0.6921, 0.861, 0.7093], ["Si", 0.697, 0.0862, 0.5132], ["Si", 0.1371, 0.9302, 0.7924], ["N", 0.2637, 0.1874, 0.5455], ["N", 0.0245, 0.2207, 0.9551], ["N", 0.2551, 0.306, 0.8191], ["Si", 0.0852, 0.8693, 0.602], ["O", 0.2965, 0.7487, 0.7432], ["N", 0.1302, 0.5881, 0.5496], ["N", 0.6164, 0.0907, 0.4657], ["N", 0.5725, 0.5911, 0.4582], ["Si", 0.5385, 0.5898, 0.9476], ["Si", 0.9567, 0.9922, 0.5267], ["N", 0.0142, 0.5346, 0.8195], ["N", 0.3925, 0.2844, 0.6723], ["O", 0.8004, 0.1811, 0.9171], ["N", 0.0522, 0.3196, 0.6821], ["Si", 0.6233, 0.1899, 0.7643], ["O", 0.5642, 0.1333, 0.8927], ["Si", 0.5636, 0.9787, 0.8964], ["Si", 0.3739, 0.2643, 0.725], ["Si", 0.668, 0.9295, 0.7526], ["Si", 0.7277, 0.8197, 0.5315], ["Si", 0.3401, 0.5692, 0.9119], ["N", 0.5042, 0.8979, 0.7701], ["N", 0.3526, 0.3853, 0.4465], ["Si", 0.887, 0.359, 0.5766], ["N", 0.9905, 0.3375, 0.6107], ["O", 0.6062, 0.2096, 0.8154], ["N", 0.1506, 0.0238, 0.8346], ["Si", 0.4866, 0.0348, 0.5762], ["O", 0.5769, 0.5541, 0.5464], ["N", 0.4081, 0.8743, 0.4631], ["N", 0.0439, 0.5598, 0.6384], ["Si", 0.7237, 0.4194, 0.6345], ["N", 0.9755, 0.8973, 0.5669], ["Si", 0.9515, 0.0567, 0.7401], ["Si", 0.3954, 0.8149, 0.9382], ["N", 0.1468, 0.7767, 0.8065], ["N", 0.0487, 0.6877, 0.8796], ["Si", 0.1402, 0.7556, 0.9137], ["Si", 0.7244, 0.9724, 0.6767], ["N", 0.7266, 0.8612, 0.7954], ["O", 0.9078, 0.7383, 0.8132], ["N", 0.1904, 0.7532, 0.6084], ["N", 0.441, 0.9145, 0.6102], ["Si", 0.937, 0.6522, 0.9127], ["N", 0.3964, 0.531, 0.9602], ["Si", 0.4723, 0.5142, 0.7226], ["Si", 0.1206, 0.6193, 0.6016], ["N", 0.7402, 0.7005, 0.496], ["Si", 0.2045, 0.6763, 0.7714], ["O", 0.2673, 0.5604, 0.7936], ["Si", 0.2248, 0.0548, 0.7147], ["Si", 0.1498, 0.2103, 0.5102], ["Si", 0.4565, 0.4747, 0.5508], ["O", 0.5816, 0.8488, 0.5242], ["N", 0.2015, 0.9629, 0.5902], ["N", 0.078, 0.0262, 0.7063], ["N", 0.8583, 0.023, 0.6986], ["N", 0.4311, 0.1583, 0.6011], ["N", 0.2326, 0.2151, 0.8888], ["Si", 0.6627, 0.211, 0.9245], ["N", 0.5193, 0.7375, 0.9554], ["N", 0.6982, 0.0693, 0.7544], ["O", 0.4482, 0.8316, 0.6913], ["Si", 0.0931, 0.2788, 0.7307], ["N", 0.3432, 0.7744, 0.544], ["O", 0.8782, 0.3394, 0.8255], ["N", 0.9802, 0.8635, 0.6411], ["Si", 0.3811, 0.2663, 0.5667], ["O", 0.0363, 0.3571, 0.8834], ["N", 0.2296, 0.2048, 0.7288], ["N", 0.4513, 0.319, 0.8683], ["N", 0.8289, 0.4356, 0.671], ["N", 0.9358, 0.395, 0.53], ["Si", 0.3206, 0.4038, 0.4967], ["N", 0.746, 0.3743, 0.5878], ["N", 0.1711, 0.3661, 0.507], ["O", 0.7753, 0.2158, 0.5084], ["Si", 0.8241, 0.8975, 0.9116], ["Si", 0.8724, 0.8782, 0.8122], ["O", 0.6127, 0.0824, 0.5553], ["N", 0.9012, 0.9242, 0.8643], ["Si", 0.7733, 0.4488, 0.9317], ["Si", 0.5629, 0.6111, 0.8487], ["N", 0.158, 0.1613, 0.4599], ["O", 0.5838, 0.0192, 0.6688], ["N", 0.0104, 0.115, 0.8917], ["Si", 0.3066, 0.8497, 0.5886], ["N", 0.2554, 0.476, 0.8883], ["Si", 0.9817, 0.4332, 0.6542], ["O", 0.0288, 0.543, 0.4751], ["N", 0.3885, 0.4038, 0.7493], ["Si", 0.9496, 0.4371, 0.8548], ["Si", 0.6535, 0.5722, 0.5032], ["N", 0.5019, 0.5585, 0.8959], ["Si", 0.0332, 0.6849, 0.8283], ["N", 0.7672, 0.7712, 0.5779]]}, "structure_after_r2scan": {"lattice_angstrom": [[11.229, 0.0, 0.0], [0.0, 11.229, 0.0], [0.0, 0.0, 32.393]], "sites_fractional": [["Ge", 0.0583, 0.037, 0.4367], ["Ge", 0.2517, 0.2609, 0.4218], ["Ge", 0.9771, 0.4761, 0.427], ["Ge", 0.2885, 0.779, 0.435], ["Ge", 0.5015, 0.9889, 0.4332], ["Ge", 0.7025, 0.1913, 0.4292], ["Ge", 0.4808, 0.483, 0.4241], ["Ge", 0.6915, 0.7057, 0.4371], ["Ge", 0.3776, 0.1166, 0.3886], ["Ge", 0.3687, 0.6267, 0.3865], ["Ge", 0.8805, 0.1099, 0.3945], ["Ge", 0.8539, 0.6211, 0.3923], ["Si", 0.1189, 0.377, 0.3833], ["Si", 0.1418, 0.8844, 0.3924], ["Si", 0.6205, 0.3599, 0.3891], ["Si", 0.6238, 0.8672, 0.3909], ["Si", 0.2513, 0.9986, 0.3454], ["Si", 0.2453, 0.5017, 0.3449], ["Si", 0.7507, 0.992, 0.3488], ["Si", 0.7449, 0.4914, 0.347], ["Ge", 0.9911, 0.2449, 0.3464], ["Ge", 0.9997, 0.7523, 0.3514], ["Ge", 0.4982, 0.2443, 0.3451], ["Ge", 0.5004, 0.7506, 0.3456], ["Ge", 0.1264, 0.1236, 0.3033], ["Ge", 0.3736, 0.3764, 0.3033], ["Ge", 0.1264, 0.6236, 0.3033], ["Ge", 0.3736, 0.8764, 0.3033], ["Ge", 0.6264, 0.1236, 0.3033], ["Ge", 0.8736, 0.3764, 0.3033], ["Ge", 0.6264, 0.6236, 0.3033], ["Ge", 0.8736, 0.8764, 0.3033], ["Ge", 0.0014, 0.9986, 0.259], ["Ge", 0.2486, 0.2514, 0.259], ["Ge", 0.0014, 0.4986, 0.259], ["Ge", 0.2486, 0.7514, 0.259], ["Ge", 0.5014, 0.9986, 0.259], ["Ge", 0.7486, 0.2514, 0.259], ["Ge", 0.5014, 0.4986, 0.259], ["Ge", 0.7486, 0.7514, 0.259], ["Ge", 0.3736, 0.1236, 0.2157], ["Ge", 0.3736, 0.6236, 0.2157], ["Ge", 0.8736, 0.1236, 0.2157], ["Ge", 0.8736, 0.6236, 0.2157], ["Si", 0.1264, 0.3764, 0.2157], ["Si", 0.1264, 0.8764, 0.2157], ["Si", 0.6264, 0.3764, 0.2157], ["Si", 0.6264, 0.8764, 0.2157], ["Si", 0.2486, 0.9986, 0.1733], ["Si", 0.2486, 0.4986, 0.1733], ["Si", 0.7486, 0.9986, 0.1733], ["Si", 0.7486, 0.4986, 0.1733], ["Ge", 0.0014, 0.2514, 0.1733], ["Ge", 0.0014, 0.7514, 0.1733], ["Ge", 0.5014, 0.2514, 0.1733], ["Ge", 0.5014, 0.7514, 0.1733], ["Ge", 0.1264, 0.1236, 0.13], ["Ge", 0.3736, 0.3764, 0.13], ["Ge", 0.1264, 0.6236, 0.13], ["Ge", 0.3736, 0.8764, 0.13], ["Ge", 0.6264, 0.1236, 0.13], ["Ge", 0.8736, 0.3764, 0.13], ["Ge", 0.6264, 0.6236, 0.13], ["Ge", 0.8736, 0.8764, 0.13], ["Ge", 0.9924, 0.0072, 0.083], ["Ge", 0.2447, 0.2534, 0.083], ["Ge", 0.0074, 0.5018, 0.0834], ["Ge", 0.2444, 0.7495, 0.0859], ["Ge", 0.505, 0.9982, 0.0863], ["Ge", 0.7551, 0.2461, 0.0874], ["Ge", 0.5034, 0.4983, 0.0894], ["Ge", 0.7456, 0.7611, 0.0839], ["Ge", 0.3612, 0.1036, 0.0447], ["Ge", 0.3774, 0.6183, 0.0467], ["Ge", 0.8572, 0.1273, 0.0355], ["Ge", 0.8657, 0.6265, 0.0425], ["Si", 0.1351, 0.3902, 0.0343], ["Si", 0.1325, 0.8901, 0.0427], ["Si", 0.6273, 0.372, 0.0496], ["Si", 0.6351, 0.8967, 0.0368], ["Si", 0.2515, 0.9907, 0.9934], ["Si", 0.3283, 0.457, 1.0], ["Si", 0.7135, 0.0141, 0.9753], ["Si", 0.7416, 0.4893, 0.0054], ["Ge", 0.961, 0.3013, 0.9991], ["Ge", 0.0088, 0.7484, 0.0041], ["Ge", 0.5138, 0.2259, 0.0118], ["Ge", 0.4751, 0.7818, 0.0093], ["N", 0.3785, 0.0967, 0.826], ["O", 0.7598, 0.9513, 0.6279], ["N", 0.1904, 0.1914, 0.6204], ["Si", 0.3298, 0.1689, 0.6418], ["O", 0.4072, 0.9961, 0.5331], ["N", 0.2808, 0.7214, 0.914], ["N", 0.0347, 0.6985, 0.9519], ["N", 0.8779, 0.4516, 0.7481], ["Si", 0.9159, 0.1212, 0.9333], ["Si", 0.8242, 0.354, 0.4925], ["N", 0.6038, 0.4624, 0.7016], ["Si", 0.2333, 0.1537, 0.8371], ["Si", 0.038, 0.9872, 0.8708], ["N", 0.6532, 0.3565, 0.9088], ["N", 0.253, 0.9858, 0.7595], ["Si", 0.0637, 0.4756, 0.5153], ["N", 0.672, 0.9441, 0.9252], ["N", 0.4595, 0.1616, 0.7478], ["Si", 0.0792, 0.2393, 0.9039], ["Si", 0.0102, 0.5096, 0.7647], ["O", 0.8226, 0.7535, 0.9169], ["Si", 0.168, 0.1081, 0.5743], ["N", 0.8619, 0.5183, 0.8959], ["N", 0.9605, 0.2081, 0.7537], ["Si", 0.9705, 0.9982, 0.6647], ["N", 0.3469, 0.5422, 0.5165], ["Si", 0.4362, 0.8651, 0.5132], ["Si", 0.0539, 0.2312, 0.6372], ["O", 0.9796, 0.1076, 0.6307], ["Si", 0.253, 0.4175, 0.7795], ["O", 0.7191, 0.449, 0.494], ["Si", 0.4273, 0.7794, 0.7352], ["N", 0.8673, 0.9866, 0.9531], ["Si", 0.7509, 0.4224, 0.7181], ["O", 0.4255, 0.9292, 0.9075], ["Si", 0.8566, 0.3132, 0.774], ["N", 0.4329, 0.3396, 0.5226], ["N", 0.5883, 0.4317, 0.6568], ["O", 0.0105, 0.9557, 0.4804], ["O", 0.4874, 0.6471, 0.7401], ["O", 0.1118, 0.8991, 0.9031], ["N", 0.7933, 0.9742, 0.5169], ["N", 0.5055, 0.7375, 0.8328], ["Si", 0.3946, 0.0397, 0.7755], ["N", 0.3506, 0.8717, 0.9846], ["Si", 0.5768, 0.8509, 0.815], ["O", 0.8865, 0.351, 0.4473], ["Si", 0.555, 0.4174, 0.8735], ["O", 0.3942, 0.5261, 0.675], ["N", 0.6143, 0.487, 0.8321], ["N", 0.9668, 0.9527, 0.7774], ["N", 0.667, 0.5411, 0.9611], ["N", 0.8361, 0.4013, 0.9758], ["O", 0.58, 0.9599, 0.8474], ["N", 0.4041, 0.4092, 0.5945], ["Si", 0.4891, 0.1887, 0.8453], ["O", 0.3947, 0.3293, 0.9953], ["N", 0.1168, 0.4048, 0.7556], ["Si", 0.8512, 0.8644, 0.6008], ["N", 0.6191, 0.1491, 0.9708], ["O", 0.2111, 0.708, 0.4764], ["O", 0.0736, 0.6308, 0.746], ["Si", 0.2881, 0.3498, 0.867], ["Si", 0.4356, 0.4129, 0.6461], ["Si", 0.448, 0.9511, 0.6606], ["Si", 0.2543, 0.6607, 0.5214], ["N", 0.7157, 0.3044, 0.7508], ["N", 0.0456, 0.1233, 0.5383], ["N", 0.3269, 0.0428, 0.6737], ["O", 0.6854, 0.8633, 0.7074], ["Si", 0.6899, 0.0855, 0.5107], ["Si", 0.1269, 0.9318, 0.7905], ["N", 0.2585, 0.1894, 0.5428], ["N", 0.0142, 0.2252, 0.9531], ["N", 0.2476, 0.3063, 0.8167], ["Si", 0.0789, 0.8718, 0.5999], ["O", 0.2876, 0.7492, 0.7411], ["N", 0.1272, 0.5885, 0.5479], ["N", 0.6111, 0.0897, 0.4633], ["N", 0.57, 0.5935, 0.4555], ["Si", 0.5281, 0.5913, 0.947], ["Si", 0.9517, 0.9933, 0.5247], ["N", 0.0032, 0.536, 0.8176], ["N", 0.3861, 0.2856, 0.6702], ["O", 0.7917, 0.1812, 0.9161], ["N", 0.0454, 0.3192, 0.68], ["Si", 0.6152, 0.1891, 0.763], ["O", 0.5561, 0.1326, 0.8911], ["Si", 0.5552, 0.9781, 0.8956], ["Si", 0.3665, 0.2658, 0.7233], ["Si", 0.6588, 0.93, 0.7511], ["Si", 0.7241, 0.8222, 0.5296], ["Si", 0.3303, 0.5705, 0.9105], ["N", 0.4957, 0.8999, 0.7677], ["N", 0.3463, 0.3894, 0.4439], ["Si", 0.8818, 0.3627, 0.5747], ["N", 0.9834, 0.3381, 0.6089], ["O", 0.598, 0.2051, 0.814], ["N", 0.1388, 0.0281, 0.8318], ["Si", 0.4807, 0.0361, 0.5745], ["O", 0.5727, 0.5543, 0.5434], ["N", 0.4061, 0.8739, 0.4613], ["N", 0.0379, 0.5589, 0.6361], ["Si", 0.7167, 0.4168, 0.6322], ["N", 0.9692, 0.8983, 0.5646], ["Si", 0.9412, 0.0587, 0.7383], ["Si", 0.3858, 0.8166, 0.9369], ["N", 0.1367, 0.7783, 0.8045], ["N", 0.0392, 0.6871, 0.8782], ["Si", 0.1311, 0.7568, 0.912], ["Si", 0.7167, 0.9749, 0.6753], ["N", 0.7162, 0.8612, 0.7935], ["O", 0.8989, 0.7399, 0.811], ["N", 0.184, 0.7553, 0.6059], ["N", 0.4345, 0.9167, 0.6082], ["Si", 0.9285, 0.6534, 0.912], ["N", 0.3856, 0.5309, 0.9585], ["Si", 0.4638, 0.5148, 0.7199], ["Si", 0.1154, 0.6203, 0.6001], ["N", 0.7354, 0.704, 0.4935], ["Si", 0.1952, 0.678, 0.7698], ["O", 0.2584, 0.5617, 0.7914], ["Si", 0.2169, 0.0565, 0.713], ["Si", 0.145, 0.2117, 0.5078], ["Si", 0.4519, 0.4756, 0.5483], ["O", 0.5786, 0.8535, 0.5218], ["N", 0.195, 0.9646, 0.5873], ["N", 0.0695, 0.0296, 0.7041], ["N", 0.8507, 0.0276, 0.6954], ["N", 0.424, 0.1591, 0.5986], ["N", 0.2221, 0.2182, 0.8865], ["Si", 0.6542, 0.2112, 0.9241], ["N", 0.51, 0.7389, 0.9536], ["N", 0.6909, 0.0699, 0.751], ["O", 0.4393, 0.8326, 0.6892], ["Si", 0.0848, 0.2797, 0.7292], ["N", 0.3386, 0.7767, 0.5422], ["O", 0.8681, 0.342, 0.8237], ["N", 0.9737, 0.8662, 0.6388], ["Si", 0.3758, 0.2683, 0.5646], ["O", 0.0276, 0.3573, 0.8808], ["N", 0.2218, 0.2065, 0.7261], ["N", 0.4424, 0.3191, 0.8662], ["N", 0.8213, 0.4346, 0.6687], ["N", 0.9321, 0.3956, 0.5278], ["Si", 0.316, 0.4059, 0.4944], ["N", 0.7405, 0.3776, 0.5847], ["N", 0.1666, 0.3675, 0.5039], ["O", 0.7679, 0.2178, 0.5011], ["Si", 0.8153, 0.8988, 0.9105], ["Si", 0.8622, 0.8793, 0.8106], ["O", 0.6062, 0.0863, 0.5526], ["N", 0.8907, 0.9263, 0.8622], ["Si", 0.7642, 0.4488, 0.9308], ["Si", 0.5507, 0.6102, 0.8467], ["N", 0.152, 0.1637, 0.4574], ["O", 0.5761, 0.0212, 0.6666], ["N", 0.0012, 0.1158, 0.8905], ["Si", 0.3006, 0.852, 0.587], ["N", 0.2481, 0.48, 0.8845], ["Si", 0.9744, 0.4328, 0.6528], ["O", 0.0252, 0.5455, 0.4735], ["N", 0.3789, 0.4063, 0.7465], ["Si", 0.9398, 0.4392, 0.8535], ["Si", 0.65, 0.5753, 0.5007], ["N", 0.4927, 0.5608, 0.8945], ["Si", 0.0231, 0.6862, 0.827], ["N", 0.7635, 0.7721, 0.5753]]}, "definitions": "The barrier for holes is the channel's valence edge less the insulator's, and that for electrons is the insulator's conduction edge less the channel's. By our own rule, the glass's valence edge passes over one filled level for every 20 anions, which in oxides usually puts it 0.2 to 0.7 eV under the highest, and with nitrogen can put it further. Its conduction edge passes over up to as many empty levels that are spread over fewer than ten atoms.", "notes_on_the_results": {"why_null": "Most of this design's stacks have no gap, so charge can cross their interfaces and pin the line-up. The mean barriers are left null, as are those of each stack with no gap."}, "run_times": ["r²SCAN and HSE06 on the channel's crystal in our DFT code (8 atoms): 227 s on 16 vCPUs (AMD EPYC).", "melt, quench and vibrations of the glass with PET-MAD, 6 runs (129 atoms): 2,822 to 3,154 s each on 4 vCPUs (AMD EPYC).", "r²SCAN relaxation of the glass in our DFT code, 5 runs (129 atoms): 83 to 142 s each on 16 vCPUs (AMD EPYC, Intel Xeon).", "levels of the glass in our DFT code, once with HSE06 and twice with dielectric-dependent PBE0, 5 runs (129 atoms): 141 to 441 s each on 16 vCPUs (AMD EPYC, Intel Xeon).", "r²SCAN relaxation of the glass in our DFT code, with no result: 363 s on 16 vCPUs (Intel Xeon).", "melt and quench of the insulator on the channel with PET-MAD, 10 runs (256 atoms): 1,129 to 1,578 s each on 16 vCPUs (AMD EPYC, Intel Xeon).", "r²SCAN relaxation of the stack in our DFT code, 10 runs (256 atoms): 159 to 475 s each on 16 vCPUs (AMD EPYC, Intel Xeon)."]}